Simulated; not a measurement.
{"property": "XPS core-level shifts at a defect", "host": "Hf₀.₅Zr₀.₅O₂ in hafnia's polar orthorhombic form, with Hf and Zr in alternate (001) planes", "formula": "HfZrO4", "space_group": "Pc", "defect": "C on a site of O next to an interstitial H", "symbol": "C_O–H_i(+1)", "charge": 1, "series": ["Core-level shifts of C in Hf₀.₅Zr₀.₅O₂ in hafnia's polar orthorhombic form, with Hf and Zr in alternate (001) planes", "Core-level shifts of the host's atoms around a guest on a site of O next to an interstitial H in Hf₀.₅Zr₀.₅O₂ in hafnia's polar orthorhombic form, with Hf and Zr in alternate (001) planes"], "method": "Every value is calculated by DFT, and not measured, in the plane-wave PAW program VASP 6.6.1. The cell has 144 sites, on a lattice from r²SCAN in our DFT code, with one mean-value k-point, a cutoff of 410 eV and the PAW files C, H, Hf_sv_GW, O and Zr_sv. The start is the lowest state of this charge in an earlier search of many sites, shapes and spins, in r²SCAN and HSE06. Its relaxation is in the meta-GGA r²SCAN, as a closed shell. That state's bonds, charges and core levels are used to choose at most three atoms, within 5.5 Å of the defect. On that structure, r²SCAN, the screened hybrid HSE06 and the GGA PBEsol give each one's binding energy as the difference of two total energies (ΔSCF), without and with a whole core hole. Its electron leaves the cell, the valence electrons relax, and the atoms and the other core electrons are held. The hole has no spin, and there is no spin–orbit coupling. Such an energy holds a constant of the PAW file, so only its shift is given, from a reference in the same supercell. Our own code aligns each cell with the perfect one by its far atoms' core levels, and takes out the potential of a charged defect's images, as Kumagai and Oba's point charges (Phys. Rev. B 89, 195205) in the crystal's calculated static permittivity. Bader charges are from critic2, with the smooth valence density summed in the whole density's basins, so they can differ from all-electron ones. The warm-ups start from neutral atoms' density, which in a charged cell draws a harmless warning from VASP's mixer (BRMIX).", "definitions": "A positive shift is to a higher binding energy. It's that between two peaks of one sample, with one Fermi level, in the limit of few defects. A defect that moves the Fermi level also moves all the peaks together, which isn't counted. A charged defect's own potential is counted, with no screening by free carriers or by a nearby defect of the other sign. The initial-state part is from the Kohn–Sham core level in the ground state, and the screening part is the rest, which is negative where the electrons screen the hole better than at the reference. The final state is the one that an SCF with a closed shell reached, and there are no satellites, widths or intensities. Few atoms lie beside a dilute defect, so a shift doesn't show that its peak could be seen. A small v is a vacancy.", "lab_check": "This method missed its lab check, whose mark was a mean miss of 25%. On 36 shifts of a host's atom with one or two known bonds changed, r²SCAN's mean miss was 0.63 eV, or 56% of the measured shifts' mean size (59% in HSE06 and 52% in PBEsol). Of the 34 that were measured at 0.3 eV or more, it gave 33 the right sign and 1 almost no shift, but it gave the smaller shift of Si–H in silicon the wrong sign. All are lines of O, C, Si, Ge or As, so no metal's line was checked, and none was measured at a lone defect in a bulk crystal. They are of the same bond at a surface, at an interface or in a film, where its strain, screening and charge differ. Our shift was too large in 13 of the 14 where our defect was charged (mostly O–H), and too small in 15 of the 22 where it was neutral. On 6 shifts between two forms of a guest, mostly in heavily doped or implanted samples, r²SCAN's mean miss was 2.55 eV (89%), with every sign right. Most of that miss is from two shifts in SiO₂ between forms of opposite charge, which it made about 2.5 times too large.", "known_error": "In our tests in r²SCAN, a cell about twice as large moved 35 shifts at 16 charged defects by a mean 0.02 eV (1.5% of their mean size) and at most 0.08, and 12 shifts at 6 neutral ones by a mean 0.04 eV (6%) and at most 0.15, at a deep defect in silicon. A cutoff of 600 eV with harder PAW files for the light elements moved 20 shifts by a mean 0.01 eV (0.7%). Like atoms' core levels in the perfect cells differ by up to 0.04 eV, and mostly by under 0.01, so a shift of under 0.1 eV means little. Searching 61 defects again, with three times the random moves, found a lower state at 7 of their 183 stable charges (4%).", "notes": ["H has no core level."], "lines": [{"line": "C 1s", "atom": "C2", "which": "the defect's own C", "neighbours_in_r²SCAN": "1 H at 1.09 Å, 1 O at 1.55 Å, 1 Zr at 2.12 Å and 1 Hf at 2.21 Å", "Bader_charge_in_r²SCAN_e": -0.48, "against": "the line of C_O(-2) in the same crystal", "shift_eV": {"r²SCAN": 3.67, "HSE06": 3.73, "PBEsol": 3.34}, "agreement_between_methods": "The three methods agree on the sign. They span 0.39 eV, or 11% of their mean size.", "parts_in_r²SCAN_eV": {"initial_state": 3.01, "screening": 0.66}, "alignment_and_images_included_in_r²SCAN_eV": 0.42, "reference_sites_in_r²SCAN": [{"neighbours": "2 Hf at 2.09 to 2.15 Å, 2 Zr at 2.10 to 2.13 Å and 3 O at 2.63 to 2.64 Å", "Bader_charge_e": -1.77}]}, {"line": "Zr 3d", "atom": "Zr4", "which": "the Zr whose bonds the defect changes most, or one of several such, which is on or near a site of its own, 2.1 Å from the nearest part of the defect", "neighbours_in_r²SCAN": "6 O at 2.03 to 2.27 Å and 1 C at 2.12 Å", "Bader_charge_in_r²SCAN_e": 2.49, "against": "the line of Zr in the perfect crystal", "shift_eV": {"r²SCAN": -0.8, "HSE06": -0.86, "PBEsol": -0.74}, "agreement_between_methods": "The three methods agree on the sign. They span 0.12 eV, or 15% of their mean size.", "parts_in_r²SCAN_eV": {"initial_state": -0.64, "screening": -0.16}, "alignment_and_images_included_in_r²SCAN_eV": 0.16, "reference_sites_in_r²SCAN": [{"neighbours": "7 O at 2.04 to 2.26 Å", "Bader_charge_e": 2.67}]}, {"line": "O 1s", "atom": "O3", "which": "the O whose bonds the defect changes most, or one of several such, which is on or near a site of its own, 1.5 Å from the nearest part of the defect", "neighbours_in_r²SCAN": "1 C at 1.55 Å, 2 Zr at 2.16 to 2.27 Å and 1 Hf at 2.34 Å", "Bader_charge_in_r²SCAN_e": -1.2, "against": "the line of O on the same kind of site in the perfect crystal", "shift_eV": {"r²SCAN": 1.7, "HSE06": 1.73, "PBEsol": 1.69}, "shift_from_the_mean_line_of_all_its_sites_eV": {"r²SCAN": 1.48, "HSE06": 1.49, "PBEsol": 1.47}, "agreement_between_methods": "The three methods agree on the sign. They span 0.04 eV, or 2% of their mean size.", "parts_in_r²SCAN_eV": {"initial_state": 1.74, "screening": -0.04}, "alignment_and_images_included_in_r²SCAN_eV": 0.16, "reference_sites_in_r²SCAN": [{"share": 0.25, "neighbours": "2 Hf at 2.12 to 2.24 Å and 2 Zr at 2.15 to 2.26 Å", "Bader_charge_e": -1.34, "shift_from_the_mean_eV": 0.21}, {"share": 0.25, "neighbours": "2 Hf at 2.13 to 2.25 Å and 2 Zr at 2.13 to 2.26 Å", "Bader_charge_e": -1.34, "shift_from_the_mean_eV": 0.23}, {"share": 0.25, "neighbours": "2 Hf at 2.04 to 2.13 Å and 1 Zr at 2.17 Å", "Bader_charge_e": -1.32, "shift_from_the_mean_eV": -0.22}, {"is_this_atom's": true, "share": 0.25, "neighbours": "2 Zr at 2.04 to 2.16 Å and 1 Hf at 2.13 Å", "Bader_charge_e": -1.32, "shift_from_the_mean_eV": -0.22}]}], "structure_in_r²SCAN": {"shape": "One H lies between the sites, with 1 C at 1.09 Å and 5 O at 2.09 to 2.47 Å. One C lies 0.80 Å from a 3-fold site of O, with 1 H at 1.09 Å, 1 O at 1.55 Å, 1 Zr at 2.12 Å and 1 Hf at 2.21 Å. Those two atoms are 1.09 Å apart. The site of O that holds C is of kind 4 of 4, which has 2 Zr at 2.04 to 2.16 Å and 1 Hf at 2.13 Å in the perfect crystal.", "largest_force_eV_per_Å": 0.03, "triplet_above_the_closed_shell_at_this_structure_and_k_point_eV": 2.94, "nearest_and_most_shifted_atoms": {"columns": "atom, x, y and z (Å from the defect's middle), Bader charge (e), and initial-state shift (eV; C 1s, Hf 4f, O 1s and Zr 3d) from its own site in the perfect crystal, or for one of the defect's own atoms from its reference", "rows": ["H1 0.010 -0.369 0.402 -0.10 –", "C2 -0.010 0.369 -0.402 -0.48 +3.01", "O3 -1.489 0.833 -0.413 -1.20 +1.74", "Zr4 0.002 2.298 0.476 +2.49 -0.64", "Hf5 0.197 -0.717 -2.321 +2.56 -0.39", "O6 -1.309 -1.654 1.635 -1.34 +0.22", "O7 -1.156 -1.792 -0.992 -1.33 -0.02", "O8 1.327 -2.034 1.632 -1.35 +0.15", "O9 -0.603 1.101 2.294 -1.31 -0.04", "Hf10 0.264 -0.637 2.896 +2.66 +0.18", "O11 1.523 -1.890 -0.925 -1.35 +0.25", "Zr12 2.663 -0.726 0.409 +2.64 +0.23", "Zr13 -0.062 -3.046 0.340 +2.67 +0.18", "O14 1.971 0.390 2.104 -1.33 +0.27", "Zr15 -2.726 -0.762 0.351 +2.67 +0.32", "O16 -0.681 0.984 -3.015 -1.30 +0.08", "Hf17 -2.331 2.043 -2.232 +2.67 +0.40", "O18 1.375 3.115 1.726 -1.33 +0.30", "O19 3.965 -1.678 1.640 -1.32 +0.40", "O20 -4.360 0.346 -0.401 -1.32 +0.32"]}, "references": {"C_O(-2)": "One C lies on a 4-fold site of O, with 2 Hf at 2.09 to 2.15 Å, 2 Zr at 2.10 to 2.13 Å and 3 O at 2.63 to 2.64 Å. The site of O that holds C is of kind 1 of 4, which has 2 Hf at 2.12 to 2.24 Å and 2 Zr at 2.15 to 2.26 Å in the perfect crystal."}, "primitive_cell_Å": ["0.0000 5.0511 0.0000", "-0.0077 0.0000 5.0781", "5.2654 0.0000 -0.0080"], "supercell_matrix": [[-2, 1, -1], [1, -2, -1], [-1, -2, 1]], "nearest_image_Å": 12.5}, "run_times": ["r²SCAN relaxation in VASP, with core levels and a triplet's single point, 2 runs (144 to 145 atoms): 604 to 993 s each on 16 vCPUs (AMD EPYC).", "r²SCAN relaxation of the perfect cell in VASP, with core levels (144 atoms): 748 s on 16 vCPUs (AMD EPYC).", "r²SCAN single point in VASP, and its Bader charges in critic2, 3 runs (144 to 145 atoms): 243 to 341 s each on 16 vCPUs (AMD EPYC).", "r²SCAN single points without a core hole and with each, in VASP, from a semilocal warm-up, 4 runs (144 to 145 atoms): 470 to 1,071 s each on 16 vCPUs (AMD EPYC, Intel Xeon).", "HSE06 single point without a core hole, in VASP, from a semilocal warm-up, 3 runs (144 to 145 atoms): 1,276 to 1,379 s each on 16 vCPUs (AMD EPYC).", "HSE06 single point with a core hole, in VASP, from a semilocal warm-up, 9 runs (144 to 145 atoms): 953 to 1,856 s each on 16 vCPUs (AMD EPYC, Intel Xeon).", "PBEsol single points without a core hole and with each, in VASP, from a semilocal warm-up, 4 runs (144 to 145 atoms): 320 to 632 s each on 16 vCPUs (AMD EPYC).", "PBEsol single point without a core hole, in VASP, from a semilocal warm-up (144 atoms): 122 s on 16 vCPUs (AMD EPYC)."]}